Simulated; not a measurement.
{"formula": "ScHfGa2", "space_group": "Amm2", "property": "Bader charges", "method": {"name": "r²SCAN, with Bader's analysis of the density", "program": "our DFT code", "known_error": "In our tests on over 100 crystals, our DFT code's and VASP's mean charges of an element differed by 0.01 e in the median, and by about 0.3 e at most, in perchlorates, where our DFT code's match a calculation with all the electrons."}, "notes": ["Sites are numbered by element in the order of the structure's list, and are given only where an element's atoms differ by 0.05 e or more.", "A Bader charge is not an oxidation state: in a salt it's usually smaller, and in an alloy it also counts how the atoms share the space.", "Our own script averages the atoms' charges, and gives any maximum of the density on a bond between two like atoms of a non-metal or metalloid to those atoms.", "Electrons between the atoms, as in an electride, count as an atom's unless the density has a maximum there.", "The values leave out spin–orbit coupling."], "structure": {"cell": {"a": 3.786, "b": 3.994, "c": 10.097}, "sites": [["Sc", "2a", 0, 0, 0], ["Hf", "2b", 0.5, 0, 0.2791], ["Ga", "2a", 0, 0, 0.7245], ["Ga", "2b", 0.5, 0, 0.5587]], "relaxed_in": "r²SCAN", "starting_structure": "a calculated one from the Alexandria database"}, "values": {"mean_charges_e": {"Sc": 1.51, "Hf": 1.32, "Ga": -1.42}, "charges_of_unlike_sites_e": {"Ga1": -1.44, "Ga2": -1.39}, "mean_basin_volumes_Å3": {"Sc": 11.9, "Hf": 17.4, "Ga": 23.5}}, "ground_state": {"method": "r²SCAN", "program": "our DFT code", "energy_above_hull_meV_per_atom": 24, "magnetic_order": "none"}, "run_times": {"this_property": ["Our DFT code, r²SCAN single point with Bader charges (4 atoms, 2,880 k-points): 53 s on 4 vCPUs (AMD EPYC)."]}}